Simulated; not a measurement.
{"formula": "Bi6MgO4(PO4)4", "space_group": "P-1", "property": "band gap under pressure", "method": {"name": "r²SCAN, from cells of slightly less and more volume with the shape and atoms relaxed, at 0 K", "program": "dft", "known_error": "In our tests of r²SCAN on nine mostly stiff crystals without moments, the gap's dE/d ln V was on average 1.0 eV from the measured one and its dE/dP 7 meV per GPa, though a soft crystal's error per GPa can be many times that."}, "notes": ["The slopes leave out spin–orbit coupling, which can change them.", "The remaining notes are on the crystal's structure and ground state.", "With spin–orbit coupling a gap in r²SCAN is usually too narrow, so it needn't be nearer the real one than the gap without."], "caution": "Some of these results are doubtful; see the notes after them.", "values": {"gap_slope_with_pressure_meV_per_GPa": null, "gap_slope_with_log_volume_eV": null, "least_direct_gap_slope_with_log_volume_eV": -0.16, "hydrostatic_bulk_modulus_GPa": 69.0}, "structure": {"cell": {"a": 6.863, "b": 7.425, "c": 9.189, "alpha": 106.62, "beta": 95.67, "gamma": 110.24}, "sites": [["Bi", "2i", 0.1823, 0.7138, 0.6843], ["Bi", "2i", 0.342, 0.1398, 0.5048], ["Bi", "2i", 0.4301, 0.7791, 0.0835], ["Mg", "1a", 0, 0, 0], ["P", "2i", 0.0628, 0.2697, 0.7697], ["P", "2i", 0.3494, 0.3938, 0.2395], ["O", "2i", 0.0647, 0.8085, 0.4002], ["O", "2i", 0.0667, 0.8209, 0.1235], ["O", "2i", 0.1302, 0.2263, 0.2248], ["O", "2i", 0.1439, 0.5061, 0.8328], ["O", "2i", 0.2509, 0.2001, 0.7575], ["O", "2i", 0.3105, 0.9281, 0.9096], ["O", "2i", 0.3476, 0.6055, 0.3178], ["O", "2i", 0.3863, 0.3666, 0.0747], ["O", "2i", 0.4492, 0.9734, 0.6342], ["O", "2i", 0.4727, 0.6289, 0.6585]], "relaxed_in": "r²SCAN", "starting_structure": "a calculated one from the Open Quantum Materials Database"}, "ground_state": {"method": "r²SCAN", "program": "dft", "energy_above_hull_meV_per_atom": 4, "band_gap_eV": 3.95, "band_gap_with_spin_orbit_eV": 3.46, "magnetic_order": "none"}, "notes_on_the_results": {"notes": ["With 2% less and more volume (steps of 0.02 in ln V), and the shape and atoms relaxed, the pressure changes by +1.50 and −1.26 GPa, which is a bulk modulus of 69.0 GPa. Each 1% of volume changes a by 0.33%, b by 0.27% and c by 0.43%, and the angles too.", "The r²SCAN gap changes by +7 meV when squeezed and by −16 meV when stretched. Those make no single slope, as the top of the valence bands moves to another k-point when stretched. The squeezed side alone gives a dE/d ln V of −0.33 eV and the stretched side −0.80, and neither counts as a result.", "The least direct gap changes by +2 meV when squeezed and by −5 meV when stretched, so its dE/d ln V is −0.16 eV and its dE/dP is 2.4 meV per GPa. The two sides differ, so that slope is rough.", "A slope of under 1 eV in the volume is within the method's error, so even its sign is unsure.", "The remaining notes are on the crystal's structure and ground state.", "Without spin–orbit coupling, a wide gap in r²SCAN of an oxide of Bi is typically within about 10% of the measured edge of absorption."]}, "run_times": {"this_property": ["r²SCAN relaxation in a fixed cell, 11 runs (31 atoms, 100 k-points): from 46 s (3 steps) to 96 s (7 steps) on 16 vCPUs (AMD EPYC), summing to 14 min.", "r²SCAN single point with band energies, 3 runs (31 atoms): from 20 s (36 k-points, bands at 80 k-points) to 24 s (24 k-points, bands at 79 k-points) on 16 vCPUs (AMD EPYC), summing to 65 s.", "Together these used 3.9 vCPU-hours."]}}